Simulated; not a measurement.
{"formula": "SrZnGaAl2", "space_group": "I4mm", "property": "optical response and colour of a metal", "method": {"name": "r²SCAN", "program": "dft", "known_error": "In our tests on 21 metals, its reflectance near 633 nm missed the measured one by 4 percentage points in the median, but by 19 to 28 in copper, TiN and AuAl₂, and in an earlier test by 38 in VN."}, "notes": ["The spectrum is that of independent particles, without local fields or spin–orbit coupling. The free electrons' damping isn't calculated, but taken as 0.1 eV. The transitions between bands are smeared by 0.1 eV, and their lifetimes, which would smooth peaks and dips, are left out.", "A reflectance is a flat surface's at normal incidence, and the colour is that of its mirror reflection in daylight. They and ε are means over polarisations. The film is free-standing and has that mean ε, and the sunlight is AM1.5G. The sphere is far smaller than the wavelength, and a value for a range is a mean over photon energy. The dip is the lowest clear local minimum from 390 to 750 nm, and its place is only rough.", "The lowest plasmon is taken as the first energy at which ε₁ rises through zero with an ε₂ under 2, or under 5 if that zero is sharp. The strongest peak of energy loss can lie far higher. Over 8 eV ε₁ often grazes zero, so the plasmon can be many eV wide, and another zero could have counted. Its energy hasn't been tested against measurement."], "values": {"unscreened_plasma_energy_of_free_electrons_eV": 4.82, "least_unscreened_plasma_energy_over_polarisations_eV": 2.54, "polarisation_of_plasmon_and_onset": "across c", "lowest_plasmon_eV": 12.89, "interband_onset_eV": null, "reflectance_percent": {"450 nm": 56, "550 nm": 59, "633 nm": 54, "650 nm": 53}, "permittivity_at_633_nm": {"ε1": 12, "ε2": 28}, "dip_in_reflectance": {"wavelength_nm": 450, "reflectance_percent": 56}, "interband_ε2": {"0.5 eV": 17, "0.75 eV": 22, "1 eV": 21, "1.25 eV": 16, "1.5 eV": 17, "2 eV": 28, "3 eV": 20, "5 eV": 5.0}, "colour_CIELAB": {"L*": 81, "a*": -4, "b*": 1, "C*": 4}, "sunlight_absorbed_by_an_opaque_piece_percent": 43, "daylight_through_a_10_nm_film_percent": 14, "width_of_hyperbolic_range_eV": 0.28, "absorption_of_a_small_sphere_in_water_um2_per_um3": {"400 to 700 nm": 10, "700 to 1350 nm": 5.8}, "mean_interband_ε2_from_800_to_2500_nm": 19}, "structure": {"cell": {"a": 4.245, "c": 11.366}, "sites": [["Sr", "2a", 0, 0, 0], ["Zn", "2a", 0, 0, 0.3854], ["Ga", "2a", 0, 0, 0.6101], ["Al", "4b", 0, 0.5, 0.2511]], "relaxed_in": "r²SCAN", "starting_structure": "a calculated one from the Open Quantum Materials Database"}, "ground_state": {"method": "r²SCAN", "program": "dft", "energy_above_hull_meV_per_atom": 0, "magnetic_order": "none"}, "notes_on_the_results": {"notes": ["The free electrons' plasma energy is 4.82 eV (5.6 across c and 2.5 along c). The plasmon is given for light polarised across c, where the crystal conducts best. That polarisation's ε₁ first rises through zero at 1.38 eV, but with an ε₂ of 13 that is too damped to count as a plasmon. The lowest zero that is sharp, or has little loss, is the plasmon at 12.89 eV.", "Up to 8 eV, the mean ε₂ of the transitions between bands has local peaks of 22 at 0.8 eV and 31 at 2.2 eV. For light polarised across c, the ε₂ of the transitions between bands is already over 1 at 0.3 eV, the lowest energy that is looked at, so no onset is given. A clear window, in which it stays under 1 just above the plasmon, is looked for only where the plasmon lies under 5 eV.", "Between 0.5 and 5 eV, a small sphere of it in water absorbs with its most prominent peak at 1.42 eV, where its cross-section for each volume is 8.0 μm² per μm³ and ε is 1.2 + 13i for the polarisation that absorbs most. By 5 eV that cross-section has risen further, to 78. The sphere's plasmon needs ε₁ near −3.5 and a small ε₂.", "From 0.54 eV to 0.82 eV the crystal is hyperbolic: ε₁ is negative for one polarisation and positive for another, and in both larger in size than ε₂. The loss matters least at 0.65 eV, where ε is −46 + 36i across c and 24 + 19i along c. Its lower end is set by the positive ε₁, and just beyond it ε is 17 + 18i along c. Its upper end is set by the negative ε₁, and just beyond it ε is −26 + 26i across c."]}, "run_times": {"this_property": ["r²SCAN single point with independent-particle optics (5 atoms, 576 k-points, 56 bands, k·p interpolation between the k-points): 42 s on 4 vCPUs (AMD EPYC)."]}}